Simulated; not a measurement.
{"formula": "BaZrGe3O9", "space_group": "P-6c2", "property": "surface energy and band edges", "of": {"face": "(1 0 -1 0)", "terminations": ["half a plane of O, with O at 0.92 Å and Ge at 1.41 Å beneath it as cut", "half a plane of O, with GeO2 at 0.75 Å beneath it as cut"]}, "method": {"name": "r²SCAN on a slab", "program": "dft"}, "notes": ["The cut leaves half of one plane on each side, and a face that ends in a whole plane can have very different values.", "The slab's two sides differ, so its energy and stress are their means, and any pair of numbers is in the order of the terminations.", "The slab is bare and stoichiometric. A learned potential (PET-OMat) chose its cut and starting positions, from which r²SCAN relaxed it, with its middle held.", "The remaining notes are on the crystal's structure and ground state.", "The gap in r²SCAN is typically 20 to 30% too narrow, by our tests."], "caution": "Some of these results are doubtful; see the notes after them.", "values": {"mean_surface_energy_J_per_m2": null, "ionisation_energy_eV": null, "electron_affinity_eV": null}, "structure": {"cell": {"a": 6.947, "c": 10.492}, "sites": [["Ba", "2a", 0, 0, 0], ["Zr", "2c", "1/3", "2/3", 0], ["Ge", "6k", 0.4386, 0.0428, 0.25], ["O", "6k", 0.4021, 0.2772, 0.25], ["O", "12l", 0.0979, 0.4059, 0.1118]], "relaxed_in": "r²SCAN", "starting_structure": "a calculated one from the Open Quantum Materials Database", "slab": {"atoms": 84, "thickness_A": 18.0, "surface_cell": {"a": 6.95, "b": 10.49, "gamma": 90.0}}}, "ground_state": {"method": "r²SCAN", "program": "dft", "energy_above_hull_meV_per_atom": 12, "magnetic_order": "none"}, "notes_on_the_results": {"notes": ["More than 3.5 Å below the face, neighbouring atoms move 0.6 Å against each other as the slab relaxes, so it may no longer be a piece of this crystal. So its figures are unreliable, and none is given as a value.", "The cut breaks 5.5 Ba–O (2.81 Å) and 5.5 Ge–O (1.76 to 1.77 Å) bonds per nm², for the two new faces together."], "on_the_method": {"known_error": "None applies, since it gives no value."}}, "run_times": {"this_property": ["The learned potential PET-OMat, first guess at the structure, which DFT may not use (28 atoms): 8 s on 4 vCPUs (Intel Xeon).", "The learned potential PET-OMat, screening and relaxations of candidate slabs, 5 runs: from 3.2 min (at most 128 atoms, 1 face) to 9.9 min (at most 128 atoms, 9 faces) on 16 vCPUs, summing to 30 min.", "r²SCAN single point, 18 runs: from 12 s (56 atoms, 2 k-points, cell with vacuum) to 8.8 min (140 atoms, 32 k-points, cell with vacuum) on 16 vCPUs, summing to 42 min.", "r²SCAN single point, 2 runs (28 atoms): 32 s (24 k-points) and 40 s (30 k-points) on 4 vCPUs (Intel Xeon).", "r²SCAN single point, 4 runs: from 37 s (28 atoms, 28 k-points) to 3.0 min (56 atoms, 15 k-points, cell with vacuum) on 4 vCPUs (Intel Xeon), summing to 6.8 min.", "r²SCAN relaxation in a fixed cell (56 atoms, 6 k-points, cell with vacuum, 18 steps): 9.6 min on 4 vCPUs (AMD EPYC).", "r²SCAN relaxation in a fixed cell, 6 runs (cell with vacuum): from 42 s (56 atoms, 6 k-points, 8 steps) to 3.3 min (84 atoms, 12 k-points, 12 steps) on 16 vCPUs (AMD EPYC), summing to 12 min.", "r²SCAN single point with band energies, 3 runs (cell with vacuum): from 89 s (84 atoms, 6 k-points, bands at 17 k-points) to 5.7 min (84 atoms, 48 k-points, bands at 14 k-points) on 16 vCPUs (AMD EPYC), summing to 11 min.", "r²SCAN single point with band energies (28 atoms, 18 k-points, bands at 1 k-point): 20 s on 4 vCPUs (Intel Xeon).", "HSE06 single point with band energies (28 atoms, 18 k-points, bands at 1 k-point): 28 s on 16 vCPUs (AMD EPYC).", "HSE06 single point (56 atoms, 2 k-points, cell with vacuum): 56 s on 16 vCPUs (AMD EPYC).", "Together these used 27 vCPU-hours.", "These runs were for 6 cuts of its faces together."]}}